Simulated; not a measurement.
{"material": "amorphous Ge₂₅Se₄₅Te₃₀", "family": "selector and phase-change alloys", "design": {"base": "Se", "second": "Ge", "second_percent": 25, "third": "Te", "third_percent": 30, "fourth": null, "fourth_percent": 0}, "nominal_atomic_percent": {"Ge": 25.0, "Se": 45.0, "Te": 30.0}, "method": "One cell of this glass, which learned potentials quenched from the melt and DFT then relaxed. One cell's values scatter about the glass's. The melts were cooled under a load, which was chosen to bring six trial glasses near their measured densities. So fast a quench leaves more disorder than a real glass has, and the composition may really crystallise or unmix. VASP then calculated the cells in r²SCAN+rVV10 at one k-point, without spin. A cell counts as relaxed if no force is over 0.15 eV/Å. A learned potential proposes how the ions follow a strain or a field, and directions in which it slides are pinned. That can leave one cell's modulus a fifth too high. The moduli are Voigt's averages, an upper bound. Neighbours are counted within 0.4 Å of the sum of their covalent radii but not across four-membered rings, and their means are over the atoms. The mean bond length averages each kind of bond's median. The formation energy is from the elements' crystals and molecules, whose runs had their own cutoff and k-meshes, with no correction. The electrons' responses are plain r²SCAN's. The spectrum is of independent electrons on a finer mesh, with the empty bands raised by HSE06's shift. Tauc's line is fitted where α is 100,000 to 400,000 per cm. The index is at 1550 nm, from that spectrum alone. The index leaves out the defects' absorption, below the Tauc gap or under 0.25 eV in r²SCAN. A nearly gapless cell's index can be a fifth from the others'.", "check_against_measurements": {"summary": "Against measurements on chalcogenide films and glasses, this method's mean error, and its root-mean-square error in a change, were: density 3% low and 4% (32 cases, and 1 with no value); Young's modulus 14% low and 20% (32 cases); index 7% high and 11% (18 cases); dielectric constant κ 4% high and 24% (8 cases, and 2 with no value); Tauc gap 22% low and 29% (27 cases). Over amorphous materials of all sorts, they were 1% high and 2% for 50 bond lengths, and 1% high and 13% for 53 coordination numbers. Between like materials the Tauc gap did no better than predicting no change. There were too few cases to judge dielectric constant κ. No formation energy or thermal conductivity was compared.", "properties": {"density": {"bar": "met", "least_change_taken_as_resolved": "10%"}, "Young's modulus": {"bar": "missed, with an error in a change of 20%, against a bar of 13% and 44% for predicting no change", "least_change_taken_as_resolved": "22%"}, "refractive index": {"bar": "missed, with an error in a change of 11%, against a bar of 3.5% and 22% for predicting no change", "least_change_taken_as_resolved": "13%"}, "mean bond length": {"bar": "missed, with an error in a change of 2.7% among films, against a bar of 2% and 22% for predicting no change", "least_change_taken_as_resolved": "4%"}, "mean coordination number": {"bar": "missed, with an error in a change of 13% (15% among films), against a bar of 10% and 69% for predicting no change", "least_change_taken_as_resolved": "17%"}}, "failed": {"Tauc gap, between like materials": "an error in a change of 29%, against a bar of 9% and 24% for predicting no change"}}, "atoms_in_the_cell": {"Ge": 25, "Se": 45, "Te": 30}, "density_g_per_cm3": 4.544, "youngs_modulus_gpa": 12.291, "mean_coordination": 2.5, "mean_bond_length_angstrom": 2.48, "formation_energy_ev_per_atom": -0.09, "static_dielectric_constant": 11.62, "refractive_index": 2.851, "tauc_gap_ev": 1.153, "bulk_modulus_gpa": 11.073, "shear_modulus_gpa": 4.673, "electronic_dielectric_constant": 7.665, "hse06_gap_between_levels_at_gamma_ev": 1.126, "failures": [], "structure_from_the_learned_potential": {"cubic_cell_side_angstrom": 14.862, "positions_angstrom": {"Ge": [[12.128, 14.14, 5.924], [0.455, 5.782, 11.763], [13.99, 8.465, 13.694], [6.652, 11.461, 11.933], [13.765, 10.973, 6.624], [12.007, 8.561, 7.138], [4.989, 14.826, 12.58], [3.383, 5.671, 9.958], [11.386, 6.614, 0.894], [9.446, 0.019, 3.401], [7.389, 12.108, 5.48], [11.37, 2.84, 1.854], [8.726, 14.683, 7.071], [0.606, 10.778, 1.504], [6.415, 7.963, 11.116], [7.121, 0.966, 0.768], [12.766, 0.912, 14.741], [6.682, 5.929, 8.223], [3.277, 9.261, 2.027], [6.829, 9.44, 2.772], [0.423, 13.248, 4.261], [11.789, 5.83, 12.296], [2.529, 14.131, 10.291], [13.217, 14.225, 12.24], [5.492, 9.226, 14.259]], "Se": [[2.742, 14.055, 12.639], [6.447, 13.672, 11.028], [7.478, 14.546, 4.892], [14.175, 0.278, 5.255], [13.659, 7.238, 0.845], [11.044, 2.529, 14.382], [2.34, 4.346, 11.671], [7.47, 1.375, 8.328], [14.593, 1.026, 13.258], [1.185, 7.85, 12.678], [11.912, 13.654, 14.136], [8.477, 10.929, 3.741], [7.144, 7.82, 13.36], [4.762, 8.934, 3.887], [6.385, 10.819, 0.912], [13.307, 1.485, 2.093], [0.296, 14.148, 9.496], [5.447, 14.321, 14.827], [8.795, 14.178, 1.27], [13.972, 9.315, 8.304], [2.88, 11.457, 1.219], [12.345, 9.812, 5.106], [4.045, 7.817, 10.763], [10.982, 13.189, 4.048], [9.735, 2.349, 3.519], [5.166, 2.102, 11.658], [1.07, 8.737, 2.679], [14.212, 10.741, 14.314], [3.965, 7.728, 0.369], [7.03, 10.025, 10.067], [7.71, 6.14, 10.351], [4.848, 4.443, 8.505], [12.017, 0.436, 10.411], [13.73, 4.682, 13.116], [5.976, 8.071, 7.493], [13.932, 12.249, 2.566], [6.028, 1.86, 2.718], [11.446, 5.05, 2.689], [1.049, 11.625, 5.887], [10.792, 0.968, 6.903], [10.092, 5.798, 13.944], [12.468, 12.635, 7.698], [8.624, 12.353, 7.545], [4.517, 10.756, 12.743], [2.453, 13.993, 3.284]], "Te": [[5.778, 4.326, 2.102], [8.772, 11.493, 13.461], [7.857, 2.843, 14.034], [8.256, 8.696, 6.577], [2.643, 0.362, 6.802], [4.854, 11.56, 5.633], [2.194, 1.968, 0.968], [8.275, 4.991, 6.402], [1.68, 4.664, 1.049], [3.684, 1.437, 9.382], [2.395, 4.995, 3.695], [6.795, 2.715, 6.219], [10.087, 12.123, 11.156], [10.33, 8.696, 1.954], [5.261, 3.753, 14.237], [9.523, 14.82, 10.973], [14.516, 12.286, 11.141], [14.1, 6.7, 4.871], [12.158, 8.384, 11.849], [0.077, 4.046, 4.815], [4.779, 13.629, 7.554], [1.713, 5.892, 7.981], [11.902, 6.09, 6.409], [2.482, 1.663, 3.775], [8.017, 7.199, 2.397], [13.205, 3.229, 9.619], [3.517, 11.891, 9.312], [10.042, 9.099, 8.715], [10.87, 4.54, 10.178], [14.182, 5.949, 9.284]]}}, "structure_relaxed_by_dft": {"cubic_cell_side_angstrom": 14.979, "positions_angstrom": {"Ge": [[12.187, 14.254, 5.917], [0.501, 5.867, 11.724], [14.168, 8.511, 13.818], [6.748, 11.499, 12.08], [13.811, 11.106, 6.717], [12.046, 8.649, 7.23], [5.066, 0.121, 12.649], [3.439, 5.879, 9.877], [11.589, 6.602, 0.947], [9.472, 0.002, 3.476], [7.457, 11.843, 5.882], [11.514, 2.802, 1.894], [8.843, 14.822, 7.073], [0.679, 10.809, 1.581], [6.525, 8.062, 11.185], [7.232, 1.062, 0.782], [12.878, 0.829, 14.918], [6.752, 6.02, 8.272], [3.374, 9.241, 2.048], [6.997, 9.411, 2.75], [0.463, 13.298, 4.385], [11.988, 5.86, 12.424], [2.526, 14.41, 10.376], [13.181, 14.376, 12.321], [5.55, 9.268, 14.369]], "Se": [[2.806, 14.362, 12.728], [6.396, 13.696, 10.993], [7.621, 14.565, 4.955], [14.312, 0.204, 5.332], [13.884, 7.203, 0.813], [11.214, 2.499, 14.532], [2.465, 4.518, 11.586], [7.501, 1.418, 8.262], [14.645, 0.978, 13.345], [1.195, 7.938, 12.695], [12.002, 13.696, 14.279], [8.532, 10.88, 3.749], [7.234, 7.904, 13.44], [4.914, 8.799, 3.845], [6.419, 10.827, 0.939], [13.39, 1.35, 2.168], [0.285, 14.369, 9.545], [5.664, 14.456, 14.817], [8.796, 14.301, 1.329], [13.944, 9.47, 8.442], [2.972, 11.468, 1.334], [12.396, 9.896, 5.196], [4.197, 7.987, 10.71], [11.11, 13.327, 3.99], [9.813, 2.347, 3.489], [5.432, 2.156, 11.632], [1.147, 8.71, 2.663], [14.394, 10.777, 14.508], [3.998, 7.752, 0.305], [7.115, 10.162, 10.147], [7.809, 6.242, 10.405], [4.891, 4.549, 8.515], [11.755, 0.453, 10.651], [13.95, 4.698, 13.129], [6.06, 8.189, 7.541], [14.151, 12.351, 2.592], [6.006, 1.959, 2.659], [11.673, 5.011, 2.726], [1.031, 11.588, 5.947], [10.906, 1.04, 6.821], [10.312, 5.751, 14.105], [12.498, 12.784, 7.738], [9.005, 12.716, 7.948], [4.591, 10.863, 12.886], [2.583, 14.066, 3.607]], "Te": [[5.684, 4.415, 1.989], [8.856, 11.613, 13.592], [7.95, 2.986, 14.207], [8.279, 8.98, 6.558], [2.689, 0.35, 6.842], [4.565, 11.328, 5.576], [2.197, 1.8, 0.937], [8.409, 4.985, 6.564], [1.194, 4.379, 0.959], [3.736, 1.434, 9.261], [2.37, 5.001, 3.398], [6.873, 2.784, 6.201], [9.992, 12.477, 11.243], [10.534, 8.636, 2.107], [5.307, 3.761, 14.242], [8.768, 14.94, 11.366], [14.477, 12.504, 11.087], [14.212, 6.929, 4.962], [12.237, 8.456, 12.082], [0.257, 4.336, 5.017], [4.664, 13.428, 7.374], [1.691, 6.981, 8.301], [12.041, 6.172, 6.484], [2.428, 1.658, 3.729], [8.177, 7.157, 2.265], [13.031, 2.659, 9.991], [3.492, 12.117, 9.556], [10.043, 9.281, 8.733], [11.101, 4.558, 10.281], [14.377, 5.875, 9.337]]}}, "run_times": ["melt and quench on a learned NEP in LAMMPS, and an anneal on PET-MAD-S 1.6, 6 runs (100 atoms): 862 to 951 s each on 4 vCPUs (AMD EPYC).", "r²SCAN+rVV10 relaxation in VASP, 6 runs (100 atoms): 604 to 1,672 s each on 16 vCPUs (AMD EPYC, Intel Xeon).", "r²SCAN response to a field in VASP, 4 runs (100 atoms): 1,561 to 3,651 s each on 16 vCPUs (AMD EPYC, Intel Xeon).", "r²SCAN+rVV10 force constants in VASP, 4 runs (100 atoms): 445 to 1,096 s each on 16 vCPUs (AMD EPYC, Intel Xeon).", "r²SCAN+rVV10 elastic constants in VASP, 6 runs (100 atoms): 1,148 to 2,560 s each on 16 vCPUs (AMD EPYC, Intel Xeon).", "HSE06 levels in VASP, 4 runs (100 atoms): 242 to 633 s each on 16 vCPUs (AMD EPYC, Intel Xeon).", "r²SCAN optical spectrum in VASP, 4 runs (100 atoms): 549 to 711 s each on 16 vCPUs (AMD EPYC, Intel Xeon)."]}